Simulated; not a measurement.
{"formula": "LaScZn2In2", "space_group": "P3m1", "property": "plasma frequency and Fermi velocity", "method": {"name": "r²SCAN", "program": "The DFT code and BoltzTraP2 26.3.1", "known_error": "In our tests on 28 metals, its plasma frequencies missed the measured ones by 13% in the median and were mostly too high, most of all in the magnets Fe and FeSn, at 1.7 and 2.6 times the measured."}, "notes": ["BoltzTraP2 interpolated the bands from 415 irreducible k-points. The sums over the Fermi surface are at 300 K, without spin–orbit coupling. The plasma frequency is Drude's, unscreened. All electrons are taken to have one mean free path λ, which isn't calculated. Correlations that make electrons heavier are left out."], "structure": {"cell": {"a": 4.601, "c": 7.511}, "sites": [["La", "1a", 0, 0, 0], ["Sc", "1a", 0, 0, 0.4983], ["Zn", "1b", "1/3", "2/3", 0.3253], ["Zn", "1c", "2/3", "1/3", 0.7644], ["In", "1b", "1/3", "2/3", 0.7015], ["In", "1c", "2/3", "1/3", 0.2549]], "relaxed_in": "r²SCAN", "starting_structure": "a calculated one from the Open Quantum Materials Database"}, "values": {"plasma_frequency_eV": 2.22, "rms_fermi_velocity_1e5_m_per_s": 4.67, "resistivity_times_mean_free_path_1e-16_ohm_m2": 49.0, "lowest_plasma_frequency_eV": 1.19, "highest_plasma_frequency_eV": 2.59, "resistivity_times_mean_free_path_along_best_axis_1e-16_ohm_m2": 37.4, "resistivity_times_mean_free_path_along_worst_axis_1e-16_ohm_m2": 128}, "ground_state": {"method": "r²SCAN", "program": "dft", "energy_above_hull_meV_per_atom": 4, "magnetic_order": "none"}, "notes_on_the_results": {"notes": ["The plasma frequency is 2.59 eV in the ab plane and 1.19 along c, with a root mean square of 2.22. On their own k-mesh, these sums have 0.20 states per eV and atom at the Fermi level.", "The resistivity times λ is 37.4 × 10⁻¹⁶ Ω m² in the ab plane and 128 along c, with a harmonic mean of 49.0."]}, "run_times": {"this_property": ["r²SCAN single point with band energies, 2 runs (6 atoms, 450 k-points): 21 s (bands at 72 k-points) and 30 s (bands at 184 k-points) on 4 vCPUs (AMD EPYC).", "r²SCAN single point with band energies, 3 runs (6 atoms, 450 k-points): from 14 s (bands at 320 k-points) to 15 s (bands at 415 k-points) on 16 vCPUs (AMD EPYC), summing to 43 s.", "BoltzTraP2, band interpolation and Boltzmann transport, 3 runs (6 atoms): from 3 s (5 bands, 184 irreducible k-points) to 4 s (5 bands, 415 irreducible k-points) on 4 vCPUs (AMD EPYC), summing to 11 s.", "Together these used 16 vCPU-minutes."]}}